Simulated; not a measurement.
{"formula": "Sr2UO2N2", "space_group": "I4/mmm", "property": "refractive index and optical absorption", "method": {"name": "r²SCAN by independent particles, moved to HSE06's gap, without excitons, local fields, phonons or spin–orbit coupling", "program": "dft", "known_error": "In our tests on 54 crystals with direct gaps over 1.2 eV, it missed the refractive index measured below the gap by 3% on average, while Abbe numbers were about a quarter too high, and absorption near the edge was often only half the measured."}, "notes": ["The onsets share the error of HSE06's gap. In our three tests on gaps that end in an empty f level, HSE06 without spin–orbit coupling lay 0 to 1.1 eV above the measured optical gap.", "Coordinates of k are in the reciprocal axes of the conventional cell.", "The remaining notes are on the crystal's structure and ground state.", "In our tests against measurement, r²SCAN bound U₂N₃ too strongly, by 0.12 to 0.15 eV per atom, though it had UN's formation energy right.", "The gap in r²SCAN is typically 20 to 30% too narrow, by our tests.", "With spin–orbit coupling a gap in r²SCAN is usually too narrow, so it needn't be nearer the real one than the gap without."], "caution": "Some of these results are doubtful; see the notes after them.", "values": {"refractive_index_at_long_wavelengths": 2.37, "electronic_permittivity": 5.64, "refractive_index_at_589_nm": 2.58, "refractive_index_at_589_nm_by_polarisation": {"across c": 2.74, "along c": 2.21}, "birefringence_at_long_wavelengths": 0.357, "birefringence_at_589_nm": 0.538, "abbe_number": null, "onset_of_direct_absorption_at_1_per_μm_eV": 2.55, "onset_above_band_gap_eV": 0.33, "onset_of_direct_absorption_at_10_per_μm_eV": 2.61, "direct_absorption_at_589_nm_per_μm": 0, "efficiency_of_an_ideal_solar_cell_0.5_μm_thick_by_direct_absorption_percent": 9.9}, "structure": {"cell": {"a": 4.227, "c": 12.993}, "sites": [["Sr", "4e", 0, 0, 0.3535], ["U", "2a", 0, 0, 0], ["O", "4e", 0, 0, 0.168], ["N", "4c", 0, 0.5, 0]], "relaxed_in": "r²SCAN", "starting_structure": "a calculated one from the Alexandria database"}, "ground_state": {"method": "r²SCAN", "program": "dft", "energy_above_hull_meV_per_atom": 30, "magnetic_order": "none"}, "notes_on_the_results": {"notes": ["Every transition is moved up by 0.95 eV, which makes the least direct gap 2.22 eV, as in HSE06. That is also its band gap.", "The transition across r²SCAN's least direct gap, at the zone-boundary point k = (0.5, 0.5, 0), is forbidden or nearly so: its Kane energy 2|p|²/m is under 0.01 eV. The first transition at that point whose mean Kane energy is 1 eV or more lies 0.36 eV higher.", "Direct absorption that is under 1 per μm, but can still matter in a thick piece, begins at the least direct gap of 2.22 eV.", "Some polarisation reaches 1 per μm at 2.55 eV, and at 3.58 eV all of them do, a spread of 1.03 eV. By axis, it is first reached at 2.55 eV across c and 3.58 eV along c.", "Up to 9 eV, the mean ε₂, smoothed by 0.1 eV, has peaks of 2.4 at 2.8 eV, 5.7 at 4.4 eV, 9.8 at 5.9 eV and 6.6 at 7.4 eV.", "The mean index rises by 0.4901 from 656 to 486 nm, for an Abbe number of 3.2, which doesn't count, since the crystal absorbs at or near those wavelengths.", "Sunlight (AM1.5G) offers 10.2 mA/cm² above the band gap of 2.22 eV, of which a film 500 nm thick on a mirror, with no reflection at its front, absorbs 5.6. With only the radiative loss of a perfect absorber with that gap, a film's efficiency would be 9.9%.", "With an empty 5f shell, the real absorption can begin far under HSE06's gap. UO₃'s begins about 1 eV under it (Wei et al., Chem. Sci. 16, 6744, 2025), and uranyl salts absorb from 2.5 eV (Skrodzki et al., Sci. Rep. 8, 11629, 2018), though our HSE06 gives UO₂F₂ a gap of 5.0 eV. If p, d or f levels of uranium form a band edge, spin–orbit coupling mixes them, which can brighten a weak or forbidden transition, though not one that parity forbids, and can shrink the spread between polarisations. r²SCAN misplaces the f levels of uranium, so the transitions from or to them are unreliable.", "Spin–orbit coupling, which is left out, narrows the least direct gap by 0.32 eV, and may move the onsets by as much. The absorption at 589 nm could then be much stronger. A solar cell's efficiency could be far from this one."]}, "run_times": {"this_property": ["HSE06 single point with band energies (7 atoms, 147 k-points, bands at 4 k-points): 40 s on 16 vCPUs (Intel Xeon).", "r²SCAN single point with independent-particle optics (7 atoms, 147 k-points, 75 bands, k·p interpolation between the k-points): 24 s on 4 vCPUs (AMD EPYC).", "r²SCAN single point with independent-particle optics (7 atoms, 147 k-points, 1 k-point for the optics, 33 empty bands): 13 s on 4 vCPUs (Intel Xeon).", "Together these used 13 vCPU-minutes."]}}